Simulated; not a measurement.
{"formula": "Pb3O2(OH)Cl", "space_group": "Pmc2_1", "property": "orbital make-up of the electronic states", "method": {"name": "r²SCAN+rVV10, with Löwdin's projections of the states", "program": "our DFT code", "known_error": "In our tests on 61 crystals, our DFT code and VASP agreed within 0.05 eV on a centre and 1 point on a share nine times in ten, but another choice of orbitals often changes a share by 10 to 60% of itself, and typically moves a centre by 0.1 eV, or by 0.3 for an early metal's d and 0.7 for a metal's p."}, "notes": ["Our DFT code projects the states on free atoms' orbitals, made orthogonal by Löwdin's method, and our own script averages over energy, so counts and shares are approximate.", "A shell's centre is the mean energy of the middle 80% of its filled states, over all its element's atoms, and its marks are the means around their 10% and 90% points. Its count includes its share of the bonds, so a formally empty shell has one too.", "What a shell has below the lowest energy that is counted, as in the 2s bands of N, O and F, is left out, so its count can be short.", "Energies are from the valence-band top, and states are counted down to −12 eV, or −17 for Pb 6s. A shell may have gaps between its marks, so its centre is a mean and needn't be a level. Weight in a distant band can pull a mark far out, and the centre too.", "The shares of the highest filled and the lowest empty state are means over any states that are degenerate with them. Those within 0.3 eV can differ, since a flatter band nearby can outweigh that state.", "The rest of the states lies in shells that aren't named, such as most elements' outer s, or in no orbital, as between the atoms.", "These states are calculated without spin–orbit coupling, which would split Pb 6p.", "The remaining notes are on the crystal's structure and ground state.", "The gap in r²SCAN+rVV10 is typically 20 to 30% too narrow, by our tests.", "With spin–orbit coupling a gap in r²SCAN+rVV10 is usually too narrow, so it needn't be nearer the real one than the gap without."], "caution": "The crystal's structure or ground state is in some doubt; see the notes after the results.", "structure": {"cell": {"a": 5.791, "b": 6.87, "c": 15.079}, "sites": [["Pb", "2a", 0, 0.0354, 0], ["Pb", "2a", 0, 0.1255, 0.273], ["Pb", "2a", 0, 0.4296, 0.61], ["Pb", "2b", 0.5, 0.0854, 0.6407], ["Pb", "2b", 0.5, 0.2105, 0.8737], ["Pb", "2b", 0.5, 0.2949, 0.4278], ["O", "2a", 0, 0.2002, 0.7248], ["O", "2b", 0.5, 0.1646, 0.0289], ["O", "4c", 0.248, 0.0415, 0.3783], ["O", "4c", 0.2506, 0.2157, 0.5489], ["H", "2a", 0, 0.2797, 0.7785], ["H", "2b", 0.5, 0.2831, 0.0643], ["Cl", "2a", 0, 0.4716, 0.8959], ["Cl", "2b", 0.5, 0.4545, 0.1988]], "relaxed_in": "r²SCAN+rVV10", "starting_structure": "a measured one from the Crystallography Open Database"}, "values": {"filled_shells": {"Pb 6s": {"electrons_per_atom": 1.7, "centre_eV": -5.82, "lower_mark_eV": -7.8, "upper_mark_eV": -0.7}, "Pb 6p": {"electrons_per_atom": 1.1, "centre_eV": -2.67, "lower_mark_eV": -5.1, "upper_mark_eV": -0.8}, "O 2p": {"electrons_per_atom": 4.9, "centre_eV": -2.73, "lower_mark_eV": -6.6, "upper_mark_eV": -0.9}, "H 1s": {"electrons_per_atom": 0.3, "centre_eV": -5.83, "lower_mark_eV": -7.2, "upper_mark_eV": -4.5}, "Cl 3p": {"electrons_per_atom": 5.5, "centre_eV": -1.96, "lower_mark_eV": -3.4, "upper_mark_eV": -1.0}}, "shares_within_0.3_eV_of_the_valence_band_top_percent": {"O 2p": 56, "Pb 6s": 24, "Pb 6p": 11, "Cl 3p": 7, "the rest": 2}, "shares_within_0.3_eV_of_the_conduction_band_bottom_percent": {"Pb 6p": 74, "O 2p": 5, "Pb 6s": 5, "Cl 3p": 3, "the rest": 12}, "shares_of_the_highest_filled_state_percent": {"O 2p": 60, "Pb 6s": 26, "Pb 6p": 9, "Cl 3p": 3, "the rest": 2}, "shares_of_the_lowest_empty_state_percent": {"Pb 6p": 76, "Pb 6s": 4, "Cl 3p": 4, "O 2p": 2, "the rest": 14}}, "ground_state": {"method": "r²SCAN+rVV10", "program": "our DFT code", "energy_above_hull_meV_per_atom": 0, "magnetic_order": "none"}, "notes_on_the_results": {"notes": ["The remaining notes are on the crystal's structure and ground state.", "The ground state's band edges weren't searched for again with spin–orbit coupling, so its gap with that may be too wide."]}, "run_times": {"this_property": ["Our DFT code, r²SCAN+rVV10 single point with density of states (32 atoms, 60 k-points, 320-point k-mesh for the density of states): 2.5 min on 16 vCPUs (AMD EPYC)."]}}